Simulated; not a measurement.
{"formula": "TlZnSbCl6", "space_group": "P312", "property": "electric field gradients and quadrupole couplings", "method": {"name": "r²SCAN+rVV10", "program": "dft", "known_error": "In our tests on 74 crystals, 83 quadrupole couplings of various elements lay typically 10% from the measured ones, and within 25% four times in five, though small ones can be far off."}, "notes": ["The gradients are for atoms at rest. Vzz is the tensor's principal value of largest size. A coupling is the size of eQVzz/h, for the isotope's tabulated quadrupole moment Q (Stone, IAEA, INDC(NDS)-0833, 2021).", "Spin–orbit coupling is left out, which can move the gradients at and beside Tl and Sb. In our tests it moved some heavy elements' by next to nothing, and Bi's in Bi₂Se₃ by over half.", "We haven't compared a gradient at Tl with measurement, so the known error doesn't cover it.", "The remaining notes are on the crystal's structure and ground state.", "Without spin–orbit coupling, the gap in r²SCAN+rVV10 of a halide of Tl or Pb is typically about 10% too narrow.", "With spin–orbit coupling a gap in r²SCAN+rVV10 is usually too narrow, so it needn't be nearer the real one than the gap without."], "structure": {"cell": {"a": 6.657, "c": 6.818}, "sites": [["Tl", "1a", 0, 0, 0], ["Zn", "1d", "1/3", "2/3", 0.5], ["Sb", "1f", "2/3", "1/3", 0.5], ["Cl", "6l", 0.0225, 0.3821, 0.2858]], "relaxed_in": "r²SCAN+rVV10", "starting_structure": "a calculated one from the Alexandria database"}, "values": {"sites": {"Tl": {"Vzz_1e21_V_per_m2": -3.54, "asymmetry": 0.0}, "Zn": {"Vzz_1e21_V_per_m2": -0.29, "asymmetry": 0.0, "isotope": "67Zn", "quadrupole_coupling_size_MHz": 0.869, "highest_NQR_line_MHz": 0.261}, "Sb": {"Vzz_1e21_V_per_m2": 0.79, "asymmetry": 0.0, "isotope": "121Sb", "quadrupole_coupling_size_MHz": 10.4, "highest_NQR_line_MHz": 3.12}, "Cl": {"Vzz_1e21_V_per_m2": -9.65, "asymmetry": 0.55, "Vzz_axis": "at 88° to its shortest bond (to Zn)", "isotope": "35Cl", "quadrupole_coupling_size_MHz": 19.1, "highest_NQR_line_MHz": 10.0}}}, "ground_state": {"method": "r²SCAN+rVV10", "program": "dft", "energy_above_hull_meV_per_atom": 61, "magnetic_order": "none"}, "notes_on_the_results": {"notes": ["By Löwdin's projections, Cl's p orbital along the axis of Vzz holds 1.95 electrons, and the two across it 1.77 each on average. These counts move charge from anions to cations, so they compare only between sites with like neighbours, and to about 0.03 electron. In our tests an imbalance of under 0.2 electron followed the gradient poorly."]}, "run_times": {"this_property": ["r²SCAN+rVV10 single point with electric field gradients (9 atoms, 192 k-points): 33 s on 4 vCPUs (Intel Xeon).", "r²SCAN+rVV10 single point (9 atoms, 192 k-points): 45 s on 4 vCPUs (Intel Xeon).", "Together these used 5.2 vCPU-minutes."]}}